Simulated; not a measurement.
{"formula": "Ti5Mn4Pd", "space_group": "P4/mmm", "property": "magnetic moments under pressure", "method": {"name": "r²SCAN, from cells of slightly less and more volume with the shape and atoms relaxed, at 0 K", "program": "dft", "known_error": "In our tests of r²SCAN on three strongly magnetic metals, the net moment's fall with pressure was within 12% of the measured one in two of them, but three times too small in YFe₂, and in 29 crystals whose d ln m/d ln V was 1 or more, another meta-GGA found no magnetic order in half, and typically differed by a factor of two in the rest."}, "notes": ["The remaining notes are on the crystal's structure and ground state.", "r²SCAN can give a metal moments that are too large, or that the real one lacks, and can choose the wrong order."], "caution": "The crystal's structure or ground state is in some doubt; see the notes after the results.", "structure": {"cell": {"a": 3.016, "c": 15.242}, "sites": [["Ti", "1a", 0, 0, 0], ["Ti", "2g", 0, 0, 0.2014], ["Ti", "2g", 0, 0, 0.3876], ["Mn", "2h", 0.5, 0.5, 0.0983], ["Mn", "2h", 0.5, 0.5, 0.2996], ["Pd", "1d", 0.5, 0.5, 0.5]], "relaxed_in": "r²SCAN", "starting_structure": "a calculated one from the Open Quantum Materials Database"}, "values": {"log_moment_slope_with_log_volume": 5.36, "hydrostatic_bulk_modulus_GPa": 127}, "ground_state": {"method": "r²SCAN", "program": "dft", "energy_above_hull_meV_per_atom": 0, "magnetic_order": "antiferromagnetic", "kind_of_order_is_decided_in_this_method": false}, "notes_on_the_results": {"notes": ["With 2% less and more volume (steps of 0.02 in ln V), and the shape and atoms relaxed, in the same magnetic order, the pressure changes by +2.78 and −2.29 GPa, which is a bulk modulus of 127 GPa. Each 1% of volume changes a by 0.33% and c by 0.34%.", "The integral of the spin density's size, which is 0.86 μB per atom, changes by −10.19% when squeezed and by +11.26% when stretched, so d ln m/d ln V is 5.36.", "The remaining notes are on the crystal's structure and ground state.", "The magnetic order is undecided, since the lowest states are too close to rank with confidence."]}, "run_times": {"this_property": ["r²SCAN relaxation in a fixed cell, 5 runs (20 atoms, 324 k-points, spin-polarised): from 57 s (2 steps) to 2.4 min (5 steps) on 16 vCPUs, summing to 8.0 min."]}}